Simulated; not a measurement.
{"material": "amorphous In₅₁Ga₃₄Zn₁₅ oxide", "family": "amorphous oxide semiconductors", "design": {"base": "In", "second": "Zn", "second_percent": 15, "third": "Ga", "third_percent": 34, "fourth": null, "fourth_percent": 0}, "nominal_atomic_percent": {"Ga": 14.02, "In": 21.03, "O": 58.76, "Zn": 6.19}, "method": "One cell of this glass, which learned potentials quenched from the melt and DFT then relaxed. One cell's values scatter about the glass's. Springs kept the hot anions from pairing. So fast a quench leaves more disorder than a real glass has, and the composition may really crystallise or unmix. VASP then calculated the cells in r²SCAN+rVV10 at one k-point, without spin. A cell counts as relaxed if no force is over 0.15 eV/Å. A learned potential proposes how the ions follow a strain or a field, and directions in which it slides are pinned. That can leave one cell's modulus a fifth too high. The moduli are Voigt's averages, an upper bound. Neighbours are counted within 1.32 times the cation's usual distance to its three nearest anions, and their means are over the cations. The mean bond length averages each kind of bond's median. The formation energy is from the elements' crystals and molecules, whose runs had their own cutoff and k-meshes, with no correction. The electrons' responses are plain r²SCAN's. The spectrum is of independent electrons on a finer mesh, with the empty bands raised by HSE06's shift. Tauc's line is fitted where α is 30,000 to 200,000 per cm, and no gap is given where it ends well below the cells' lowest transitions. The index is at 633 nm, from ε∞ in a finite field, with that spectrum's dispersion.", "check_against_measurements": {"summary": "Against measurements on dense films and bulk glasses of oxides and oxynitrides, this method's mean error, and its root-mean-square error in a change, were: density 1% low and 5% (45 cases); Young's modulus 18% low and 21% (29 cases); index 1% high and 3% (34 cases); dielectric constant κ 3% low and 37% (76 cases); Tauc gap 13% low and 23% (31 cases, and 1 with no value). Over amorphous materials of all sorts, they were 1% high and 2% for 50 bond lengths, and 1% high and 13% for 53 coordination numbers. No formation energy or thermal conductivity was compared.", "properties": {"density": {"bar": "met", "least_change_taken_as_resolved": "12%"}, "Young's modulus": {"bar": "missed, with an error in a change of 21% (23% among films), against a bar of 11% and 64% for predicting no change", "least_change_taken_as_resolved": "26%"}, "refractive index": {"bar": "missed, with an error in a change of 4.1% among films, against a bar of 3.5% and 19% for predicting no change", "least_change_taken_as_resolved": "7%"}, "dielectric constant κ": {"bar": "missed, with an error in a change of 37% (45% among films), against a bar of 15% and 90% for predicting no change", "least_change_taken_as_resolved": "57%"}, "mean bond length": {"bar": "missed, with an error in a change of 2.7% among films, against a bar of 2% and 22% for predicting no change", "least_change_taken_as_resolved": "4%"}, "mean coordination number": {"bar": "missed, with an error in a change of 13% (15% among films), against a bar of 10% and 69% for predicting no change", "least_change_taken_as_resolved": "17%"}}}, "atoms_in_the_cell": {"Ga": 14, "In": 22, "O": 60, "Zn": 6}, "density_g_per_cm3": 6.439, "youngs_modulus_gpa": 110.521, "mean_coordination": 5.357, "mean_bond_length_angstrom": 2.079, "formation_energy_ev_per_atom": -1.832, "bulk_modulus_gpa": 115.601, "shear_modulus_gpa": 41.219, "failures": [], "structure_from_the_learned_potential": {"cubic_cell_side_angstrom": 10.801, "positions_angstrom": {"Ga": [[1.81, 0.134, 4.017], [5.778, 10.48, 9.021], [2.22, 5.155, 4.283], [7.148, 1.581, 6.55], [8.195, 0.887, 0.132], [2.506, 7.709, 5.506], [8.187, 9.654, 7.89], [0.289, 1.265, 1.699], [4.612, 8.12, 0.875], [10.289, 4.003, 5.094], [1.001, 7.104, 10.085], [3.01, 2.745, 2.363], [4.442, 5.314, 6.242], [10.15, 9.075, 5.051]], "In": [[5.866, 2.659, 0.671], [9.578, 6.937, 7.335], [6.609, 7.795, 5.918], [9.263, 4.228, 10.067], [3.788, 7.72, 8.74], [8.816, 7.381, 10.473], [0.651, 4.567, 1.573], [8.83, 6.499, 3.052], [1.45, 8.06, 2.247], [3.463, 4.998, 10.331], [10.228, 1.762, 7.267], [4.972, 2.719, 4.548], [3.826, 0.028, 0.706], [9.527, 9.426, 2.062], [4.271, 10.419, 6.078], [6.642, 10.635, 3.281], [1.409, 9.804, 7.489], [1.294, 4.659, 7.647], [8.323, 3.332, 2.409], [1.32, 2.173, 9.766], [4.83, 2.649, 8.335], [5.662, 5.712, 3.35]], "O": [[7.987, 2.738, 10.791], [4.608, 6.767, 10.425], [4.612, 6.974, 5.22], [2.539, 3.719, 0.899], [9.298, 8.502, 8.781], [5.587, 0.775, 7.412], [10.337, 6.124, 9.41], [0.7, 10.193, 2.609], [5.01, 1.208, 10.039], [7.556, 10.621, 9.592], [9.787, 2.018, 2.883], [4.084, 3.335, 6.466], [2.121, 6.915, 3.849], [10.568, 3.334, 8.672], [9.386, 5.066, 1.484], [7.752, 5.659, 10.029], [8.709, 4.658, 4.198], [0.688, 8.227, 6.233], [0.899, 3.002, 6.18], [4.45, 1.709, 1.991], [2.691, 3.371, 8.818], [5.709, 9.521, 4.842], [9.126, 2.589, 5.688], [4.818, 5.985, 7.882], [7.121, 7.06, 3.998], [1.59, 6.299, 0.9], [5.292, 9.647, 1.931], [2.805, 0.526, 7.332], [8.539, 0.456, 7.026], [9.829, 0.187, 0.623], [4.527, 7.028, 2.364], [2.53, 5.604, 6.07], [3.569, 4.072, 3.584], [0.67, 4.442, 3.673], [0.33, 0.479, 8.657], [5.828, 4.587, 5.099], [6.892, 3.187, 7.404], [6.62, 1.496, 4.734], [1.787, 0.676, 0.321], [2.825, 9.386, 4.443], [8.755, 8.587, 6.184], [8.676, 10.177, 3.838], [0.022, 2.851, 0.527], [3.463, 1.151, 4.738], [7.586, 6.176, 7.042], [4.608, 9.373, 9.93], [2.925, 8.938, 1.131], [6.345, 3.949, 2.332], [6.424, 9.033, 7.733], [10.311, 7.93, 3.521], [10.749, 8.328, 0.521], [1.667, 8.676, 9.271], [1.633, 1.732, 2.962], [5.27, 3.982, 9.929], [0.288, 10.795, 5.302], [10.48, 5.329, 6.434], [7.196, 1.112, 1.706], [8.149, 7.949, 1.513], [3.302, 8.648, 6.958], [2.216, 6.086, 8.986]], "Zn": [[2.541, 2.098, 6.254], [0.613, 9.997, 10.372], [7.584, 4.504, 6.01], [6.388, 5.554, 8.8], [4.47, 8.53, 3.6], [9.47, 1.041, 4.486]]}}, "structure_relaxed_by_dft": {"cubic_cell_side_angstrom": 10.778, "positions_angstrom": {"Ga": [[1.794, 0.149, 4.032], [5.76, 10.455, 9.008], [2.214, 5.14, 4.279], [7.148, 1.611, 6.55], [8.176, 0.883, 0.127], [2.493, 7.68, 5.509], [8.163, 9.622, 7.875], [0.295, 1.261, 1.696], [4.596, 8.104, 0.879], [10.265, 3.995, 5.073], [1.014, 7.09, 10.058], [3.009, 2.739, 2.355], [4.434, 5.296, 6.225], [10.108, 9.07, 5.042]], "In": [[5.851, 2.655, 0.663], [9.568, 6.928, 7.31], [6.575, 7.768, 5.905], [9.262, 4.198, 10.031], [3.835, 7.696, 8.712], [8.8, 7.338, 10.457], [0.66, 4.563, 1.561], [8.796, 6.486, 3.033], [1.442, 8.042, 2.25], [3.465, 4.998, 10.303], [10.244, 1.719, 7.217], [4.964, 2.705, 4.53], [3.812, 0.032, 0.713], [9.496, 9.406, 2.054], [4.281, 10.398, 6.089], [6.624, 10.617, 3.279], [1.421, 9.778, 7.49], [1.278, 4.661, 7.639], [8.307, 3.332, 2.384], [1.328, 2.161, 9.738], [4.799, 2.647, 8.316], [5.625, 5.695, 3.323]], "O": [[7.958, 2.727, 10.734], [4.615, 6.746, 10.414], [4.574, 6.969, 5.215], [2.542, 3.689, 0.869], [9.287, 8.474, 8.771], [5.585, 0.793, 7.402], [10.342, 6.085, 9.367], [0.679, 10.181, 2.629], [4.988, 1.207, 10.027], [7.534, 10.555, 9.593], [9.771, 2.029, 2.874], [4.073, 3.329, 6.44], [2.086, 6.898, 3.845], [10.553, 3.304, 8.625], [9.375, 5.072, 1.462], [7.754, 5.626, 9.986], [8.689, 4.643, 4.164], [0.665, 8.209, 6.239], [0.891, 2.997, 6.142], [4.461, 1.696, 2.019], [2.687, 3.37, 8.787], [5.7, 9.507, 4.835], [9.074, 2.595, 5.695], [4.837, 5.962, 7.862], [7.09, 7.031, 3.993], [1.625, 6.278, 0.891], [5.287, 9.636, 1.93], [2.816, 0.541, 7.353], [8.521, 0.469, 7.053], [9.815, 0.183, 0.615], [4.478, 7.018, 2.372], [2.512, 5.595, 6.07], [3.579, 4.083, 3.558], [0.671, 4.416, 3.648], [0.334, 0.464, 8.65], [5.819, 4.575, 5.069], [6.86, 3.222, 7.416], [6.626, 1.5, 4.724], [1.783, 0.684, 0.341], [2.801, 9.365, 4.45], [8.705, 8.579, 6.176], [8.656, 10.153, 3.841], [0.013, 2.856, 0.506], [3.469, 1.139, 4.739], [7.586, 6.157, 7.01], [4.591, 9.35, 9.924], [2.904, 8.936, 1.146], [6.331, 3.953, 2.304], [6.375, 9.007, 7.716], [10.277, 7.911, 3.517], [10.717, 8.284, 0.534], [1.671, 8.671, 9.268], [1.629, 1.742, 2.974], [5.26, 3.97, 9.904], [0.27, 0.024, 5.335], [10.464, 5.332, 6.398], [7.196, 1.121, 1.717], [8.109, 7.937, 1.507], [3.297, 8.64, 6.959], [2.24, 6.089, 8.943]], "Zn": [[2.535, 2.097, 6.241], [0.601, 9.973, 10.35], [7.58, 4.497, 5.962], [6.433, 5.432, 8.71], [4.443, 8.531, 3.593], [9.407, 1.061, 4.467]]}}, "run_times": ["melt and quench on the learned potential PET-MAD-S 1.6 (with VASP's single points, to correct its pressure), 6 runs (97 to 102 atoms): 2,604 to 5,080 s each on 16 vCPUs (AMD EPYC, Intel Xeon).", "r²SCAN+rVV10 relaxation in VASP, 6 runs (97 to 102 atoms): 2,931 to 5,175 s each on 16 vCPUs (AMD EPYC, Intel Xeon).", "r²SCAN response to a field in VASP, 4 runs (97 to 102 atoms): 1,038 to 3,639 s each on 16 vCPUs (AMD EPYC, Intel Xeon).", "r²SCAN+rVV10 force constants in VASP, 4 runs (97 to 102 atoms): 849 to 3,094 s each on 16 vCPUs (AMD EPYC, Intel Xeon).", "r²SCAN+rVV10 elastic constants in VASP, 6 runs (97 to 102 atoms): 1,837 to 4,557 s each on 16 vCPUs (AMD EPYC, Intel Xeon).", "HSE06 levels in VASP, 4 runs (97 to 102 atoms): 208 to 462 s each on 16 vCPUs (AMD EPYC, Intel Xeon).", "r²SCAN optical spectrum in VASP, 4 runs (97 to 102 atoms): 1,439 to 1,993 s each on 16 vCPUs (AMD EPYC, Intel Xeon)."]}